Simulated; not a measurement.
{"formula": "AgNiF3", "space_group": "R-3c", "property": "orbital make-up of the electronic states", "method": {"name": "r²SCAN+U (U = 2.4 eV on Ni), with Löwdin's projections of the states", "program": "our DFT code", "known_error": "In our tests on eleven compounds of Cr to Ni, VASP's U, which acts on other orbitals than our DFT code's, gave the d states 1 to 9 points more of the valence edge, in one made the lowest empty state another band's, and moved the d states' centre up by up to 0.4 eV and the anion's p down by up to 0.6 in the five where those were compared, while another choice of orbitals often changes a share by 10 to 60% of itself."}, "notes": ["Our DFT code projects the states on free atoms' orbitals, made orthogonal by Löwdin's method, and our own script averages over energy, so counts and shares are approximate.", "A shell's centre is the mean energy of the middle 80% of its filled states, over all its element's atoms, and its marks are the means around their 10% and 90% points. Its count includes its share of the bonds, so a formally empty shell has one too.", "What a shell has below the lowest energy that is counted, as in the 2s bands of N, O and F, is left out, so its count can be short.", "Energies are from the valence-band top, and states are counted down to −12 eV. A shell may have gaps between its marks, so its centre is a mean and needn't be a level. Weight in a distant band can pull a mark far out, and the centre too.", "The U lowers the filled states of the shell that it acts on and raises the empty ones, so these figures depend on its size.", "The shares of the highest filled and the lowest empty state are means over any states that are degenerate with them. Those within 0.3 eV can differ, since a flatter band nearby can outweigh that state.", "The remaining notes are on the crystal's structure and ground state.", "In our tests on five chlorides and bromides, the gap in r²SCAN with a U was up to 1.5 eV too narrow. We have tested no fluoride, whose gap may be several eV too narrow.", "r²SCAN+U can choose the wrong magnetic order, or give one to a crystal that really has none."], "caution": "Some of these results are doubtful; see the notes after them.", "structure": {"cell": {"a": 5.597, "c": 13.457}, "sites": [["Ag", "6a", 0, 0, 0.25], ["Ni", "6b", 0, 0, 0], ["F", "18e", 0.4283, 0, 0.25]], "relaxed_in": "r²SCAN+U (U = 2.4 eV on Ni)", "starting_structure": "a calculated one from the Alexandria database"}, "values": {"filled_shells": {"Ag 4d": {"electrons_per_atom": 10.0, "centre_eV": -0.4, "lower_mark_eV": -2.0, "upper_mark_eV": -0.1}, "Ni 3d": {"electrons_per_atom": 8.1, "centre_eV": -2.33, "lower_mark_eV": -5.4, "upper_mark_eV": -1.1}, "F 2p": {"electrons_per_atom": 5.7, "centre_eV": -3.76, "lower_mark_eV": -5.6, "upper_mark_eV": -1.3}}, "shares_within_0.3_eV_of_the_valence_band_top_percent": {"Ag 4d": 82, "F 2p": 15, "Ni 3d": 3, "the rest": 1}, "shares_within_0.3_eV_of_the_conduction_band_bottom_percent": {"F 2p": 3, "Ag 4d": 1, "the rest": 96}, "shares_of_the_highest_filled_state_percent": {"Ag 4d": 79, "F 2p": 18, "Ni 3d": 2, "the rest": 1}, "shares_of_the_lowest_empty_state_percent": {"F 2p": 1, "Ag 4d": 1, "the rest": 99}}, "ground_state": {"method": "r²SCAN+U", "program": "our DFT code", "energy_above_hull_meV_per_atom": 0, "magnetic_order": "antiferromagnetic"}, "notes_on_the_results": {"notes": ["The rest of the states lies in shells that aren't named, such as most elements' outer s, or in no orbital, as between the atoms. At the conduction-band bottom it is so large that the named shells are a poor description. Most metals' empty p shells aren't projected on, so their neighbours' counts and shares take in part of that weight."]}, "run_times": {"this_property": ["Our DFT code, r²SCAN+U single point with density of states (10 atoms, 6×6×6 k-mesh, 12×12×12 k-mesh for the density of states, spin-polarised): 27 s on 16 vCPUs (AMD EPYC)."]}}